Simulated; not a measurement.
{"formula": "Ca2Ce3PuN6", "space_group": "C2/m", "property": "orbital make-up of the electronic states", "method": {"name": "r²SCAN, with Löwdin's projections of the states", "program": "our DFT code", "known_error": "In our tests on 61 crystals, our DFT code and VASP agreed within 0.05 eV on a centre and 1 point on a share nine times in ten, but another choice of orbitals often changes a share by 10 to 60% of itself, and typically moves a centre by 0.1 eV, or by 0.3 for an early metal's d and 0.7 for a metal's p."}, "notes": ["Our DFT code projects the states on free atoms' orbitals, made orthogonal by Löwdin's method, and our own script averages over energy, so counts and shares are approximate.", "A shell's centre is the mean energy of the middle 80% of its filled states, over all its element's atoms, and its marks are the means around their 10% and 90% points. Its count includes its share of the bonds, so a formally empty shell has one too.", "What a shell has below the lowest energy that is counted, as in the 2s bands of N, O and F, is left out, so its count can be short.", "Energies are from the Fermi level, and states are counted down to −12 eV. A shell may have gaps between its marks, so its centre is a mean and needn't be a level. Weight in a distant band can pull a mark far out, and the centre too.", "In reality the 5f states of Pu are much changed by spin–orbit coupling and by correlation, which are left out, so their figures are only a rough guide.", "Densities of states are of both spins, and are converged to about 5%, except beside narrow peaks and in dips. Those at the Fermi level are averaged over about 0.1 eV, so beside a steep edge they take in its tail.", "The rest of the states lies in shells that aren't named, such as most elements' outer s, or in no orbital, as between the atoms. Most metals' empty p shells aren't projected on, so their neighbours' counts and shares take in part of that weight.", "The empty d shell of Ca is projected on for the shares, and not for the counts.", "The d shells of Ca, Ce and Pu are wide enough to take in part of the neighbours' states, so their weight in the filled states and at the Fermi level can be too high.", "These states are calculated without spin–orbit coupling, which would split Ce 4f.", "The remaining notes are on the crystal's structure and ground state.", "r²SCAN leaves the 4f electron of trivalent Ce at the Fermi level, which can make an insulator a metal. A partly filled 4f shell has several states in r²SCAN, and a calculation can end in one that is up to 0.1 eV per atom above the lowest.", "A partly filled 5f shell has several states in r²SCAN, and a calculation can end in one that is up to 0.1 eV per atom above the lowest, with another gap and another ranking of the magnetic orders. In our tests, r²SCAN's volumes for metals with moments on plutonium ran from 6% too small to 10% too large.", "The ground state's moments on plutonium are the spins alone, without the orbital moments that spin–orbit coupling brings. The real moments on plutonium, and their order, may be quite different, and in many such metals they vanish.", "DFT can miss strong correlation in the 5f bands of plutonium, so the real states at the Fermi level may be quite different.", "r²SCAN can give a metal moments that are too large, or that the real one lacks, and can choose the wrong order."], "structure": {"cell": {"a": 6.166, "b": 10.673, "c": 6.133, "beta": 109.52}, "sites": [["Ca", "4g", 0, 0.1663, 0], ["Ce", "2c", 0, 0, 0.5], ["Ce", "4h", 0, 0.3325, 0.5], ["Pu", "2b", 0, 0.5, 0], ["N", "4i", 0.272, 0, 0.263], ["N", "8j", 0.245, 0.3426, 0.2625]], "relaxed_in": "r²SCAN", "starting_structure": "a calculated one from the Alexandria database"}, "values": {"filled_shells": {"Ce 5d": {"electrons_per_atom": 1.6, "centre_eV": -3.04, "lower_mark_eV": -4.1, "upper_mark_eV": -1.6}, "Ce 4f": {"electrons_per_atom": 1.0, "centre_eV": -1.43, "lower_mark_eV": -3.1, "upper_mark_eV": -0.1}, "Pu 6d": {"electrons_per_atom": 1.6, "centre_eV": -3.03, "lower_mark_eV": -4.1, "upper_mark_eV": -1.9}, "Pu 5f": {"electrons_per_atom": 5.1, "centre_eV": -1.25, "lower_mark_eV": -2.7, "upper_mark_eV": -0.3}, "N 2p": {"electrons_per_atom": 4.1, "centre_eV": -2.73, "lower_mark_eV": -3.8, "upper_mark_eV": -1.8}}, "states_at_the_fermi_level_per_eV_per_atom": 0.8, "mean_states_per_eV_per_atom_in_ranges_from_the_fermi_level": {"−1.5 to 0 eV": 0.33, "−0.3 to 0 eV": 0.55, "0 to 0.3 eV": 0.66, "0 to 1.5 eV": 2.29}, "shares_at_the_fermi_level_percent": {"Ce 4f": 58, "Pu 5f": 30, "Ce 5d": 5, "Ca 3d": 3, "N 2p": 2, "Pu 6d": 2, "the rest": 1}, "states_at_the_fermi_level_per_eV_per_atom_of_its_element": {"Ca 3d": 0.13, "Ce 5d": 0.16, "Ce 4f": 1.86, "Pu 6d": 0.15, "Pu 5f": 2.85, "N 2p": 0.03}}, "ground_state": {"method": "r²SCAN", "program": "our DFT code", "energy_above_hull_meV_per_atom": 14, "magnetic_order": "ferromagnetic"}, "notes_on_the_results": {"notes": ["Within 1.5 eV of the Fermi level the density of states, per eV and atom and averaged over about 0.1 eV, is highest (4.63) at +1.00 eV. It stays above half of that from +0.63 to +1.23 eV. Unaveraged, it is under 0.002, as in a gap or a very light band, from about −0.62 to −0.32 eV."]}, "run_times": {"this_property": ["Our DFT code, r²SCAN single point with density of states, 2 runs (12 atoms, 294 k-points, 2,028-point k-mesh for the density of states, spin-polarised): 3.0 to 3.5 min each on 16 vCPUs (Intel Xeon).", "Of these, the runs added for the analysis of the shells (methods run: r²SCAN) used 48 vCPU-minutes.", "Of these, the runs added for the analysis of the Fermi level (methods run: r²SCAN) used 56 vCPU-minutes.", "A calculation may also rest on runs that weren't added for it."]}}